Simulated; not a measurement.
{"formula": "MgHfAu4", "space_group": "C2/m", "property": "Mössbauer parameters", "of": {"nucleus": "197Au"}, "method": {"name": "r²SCAN", "program": "dft", "known_error": "Those of linear gold(I) were 11 to 38% too small, and those of square-planar gold(III) up to 1.9 mm/s off, most of all where the measured one is near zero."}, "notes": ["Spin–orbit coupling is left out, which can move the gradients at and beside Hf and Au. In our tests it moved some heavy elements' by next to nothing, and Bi's in Bi₂Se₃ by over half.", "The line was fitted to shifts from −1.47 to +2.45 mm/s, so one outside that range may be further off."], "structure": {"cell": {"a": 9.398, "b": 3.503, "c": 7.045, "beta": 111.59}, "sites": [["Mg", "2a", 0, 0, 0], ["Hf", "2c", 0, 0, 0.5], ["Au", "4i", 0.3366, 0, 0.6676], ["Au", "4i", 0.3374, 0, 0.169]], "relaxed_in": "r²SCAN", "starting_structure": "a calculated one from the Alexandria database"}, "values": {"sites": {"Au1": {"isomer_shift_mm_per_s": null, "quadrupole_splitting_mm_per_s": -1.85, "Vzz_1e21_V_per_m2": -16.9, "asymmetry": 0.43, "Vzz_axis": "along its bonds to Au and Hf"}, "Au2": {"isomer_shift_mm_per_s": null, "quadrupole_splitting_mm_per_s": -1.74, "Vzz_1e21_V_per_m2": -16.3, "asymmetry": 0.09, "Vzz_axis": "along its bonds to Au and Mg"}}}, "ground_state": {"method": "r²SCAN", "program": "dft", "energy_above_hull_meV_per_atom": 0, "magnetic_order": "none"}, "notes_on_the_results": {"notes": ["The parameters are for atoms at rest. Velocities are for the γ ray of 77.3 keV. The splitting has the sign of eQVzz, for the ground level's tabulated quadrupole moment Q of +547 mb (Stone, IAEA, INDC(NDS)-0833, 2021). A site's number counts its element's sites in the structure's order.", "At Au1 the isomer shift comes out as +3.63 mm/s.", "At Au2 the isomer shift comes out as +3.30 mm/s.", "By Löwdin's projections in the DFT code, Au1's d orbitals hold 9.65 electrons, and dxy + dx²−y² − (dxz + dyz)/2 − dz² is +0.05, with z along the axis of Vzz; Au2's d orbitals hold 9.69 electrons, and dxy + dx²−y² − (dxz + dyz)/2 − dz² is +0.01, with z along the axis of Vzz. These counts move charge from anions to cations, so they compare only between sites with like neighbours, and to about 0.03 electron. A positive imbalance makes Vzz more positive, but uneven p orbitals, which aren't counted, often outweigh it.", "The isomer shift is against a source in Pt, from the density at the nucleus by a straight line that is fitted to the measured shifts of 12 sites. It misses those by nearly a fifth of their range, so the shift isn't given as a value."]}, "run_times": {"this_property": ["r²SCAN single point with electric field gradients (6 atoms, 3,840 k-points): 83 s on 16 vCPUs (Intel Xeon).", "r²SCAN single point with electric field gradients on a coarser k-mesh as a check (6 atoms, 1,728 k-points): 3.0 min on 4 vCPUs (Intel Xeon).", "r²SCAN single point (6 atoms, 945 k-points): 46 s on 4 vCPUs (AMD EPYC).", "Together these used 37 vCPU-minutes."]}}